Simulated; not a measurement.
{"formula": "KFeCl3", "space_group": "C2/m", "property": "band gap", "method": {"name": "HSE06, without phonons or spin–orbit coupling", "program": "dft", "known_error": "In our tests on 44 magnetic insulators of 3d metals, HSE06 missed the measured gap, mostly an edge of absorption, by 0.7 eV on average, and was usually too wide."}, "notes": ["Whether the gap is direct is judged in the zone of the magnetic cell, which is twice as large as the crystal's primitive cell and folds its bands.", "Excitations within a partly filled d shell can absorb light far below this gap.", "The remaining notes are on the crystal's structure and ground state.", "r²SCAN+U+rVV10 can choose the wrong magnetic order, or give one to a crystal that really has none."], "values": {"band_gap_eV": 3.84, "gap_type": "direct", "least_direct_gap_eV": 3.84, "sizes_of_the_largest_moments_within_atomic_spheres_μB": {"Fe": 3.49}}, "measured": ["Measured on KFeCl3 (Pnma): ordered moment 4.1 μB (for Fe, 4.2 K, neutron diffraction).", "Measured on KFeCl3 (Pnma): ordered moment 4.1 μB (for Fe, 4.2 K, neutron powder diffraction)."], "structure": {"cell": {"a": 12.602, "b": 9.549, "c": 4.457, "beta": 89.11}, "sites": [["K", "4i", 0.2175, 0, 0.7472], ["Fe", "4g", 0, 0.3192, 0], ["Cl", "4i", 0.3966, 0, 0.2393], ["Cl", "8j", 0.1275, 0.2026, 0.2535]], "relaxed_in": "r²SCAN+U+rVV10 (U = 2.5 eV on Fe)", "starting_structure": "a calculated one from the Alexandria database"}, "ground_state": {"method": "r²SCAN+U+rVV10", "program": "dft", "energy_above_hull_meV_per_atom": 68, "band_gap_eV": 3.13, "magnetic_order": "antiferromagnetic"}, "notes_on_the_results": {"notes": ["The remaining notes are on the crystal's structure and ground state.", "The crystal lies 68 meV per atom above another structure of this formula, a measured one (COD 1523981) in space group Pnma."]}, "run_times": {"this_property": ["HSE06 single point with band energies (20 atoms, 12 k-points, bands at 6 k-points, spin-polarised): 99 s on 16 vCPUs (Intel Xeon)."]}}